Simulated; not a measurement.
{"material": "Sc on InAlAs₂(001)", "family": "semiconductors under one contact", "design": {"semiconductor": "InAlAs2", "face": "(001)", "contact": "Sc"}, "name": "Sc on InAlAs₂(001)", "semiconductor": "InAlAs2", "semiconductor_face": "(001)", "contact": "Sc", "contact_structure": "hcp", "contact_space_group": "P6_3/mmc", "spin": "none, so any magnetic order is left out", "terminating_element": null, "segregated_element": null, "method": "Periodic cells of alternating semiconductor and contact, each with two interfaces and its own orientation of the contact, which takes the strain. The learned potential PET-MAD chose each cell's endings and arrangement. Our DFT code then relaxed all but the semiconductor's middle in r²SCAN (PAW, 480 eV). A barrier joins r²SCAN's Fermi level to the bulk's HSE06 band edges through the electrostatic potential in that middle, with spin–orbit coupling in the valence edge. It and the interface energy are means of the cell's two interfaces. The interface energy is against the bulk semiconductor and the strained contact, whose strain energy is the learned potential's, at the chemical potentials given, which are in the middle of any range that is left free, and against the pure element for any added atoms. That with no reservoir has each cell at the potentials that favour it least, of those that the two crystals allow with the difference between the two mixed elements held as given. A relaxation has settled once its forces are under 0.12 eV/Å and the next step promises under 0.03 eV, or once they are under 0.35 eV/Å and two steps have gained under 0.03 eV.", "check_against_measurements": {"summary": "The calculated electron barriers were compared with 84 published values, for cleanly laid metals and a few silicides on 16 semiconductors, and their difference between two semiconductors under one contact was 0.42 eV off (root mean square), or 0.38 eV without two partly finished cases. Diamond, SiC, GaN and ZnO were then set aside, as their barriers had been 0.6 to 1.2 eV off in separate checks of changing the contact, and on the other eleven it was 0.30 eV off, against 0.58 eV for predicting none, with barriers that were 0.16 eV too low on average, and nearly 0.4 eV on ZnS, ZnTe and CdTe. The difference between two contacts on one III–V crystal was worse than predicting none, and so was that between two nitrides or other such compounds on Si or Ge. On Ge, counting a later comparison, six of the seven contacts that were calculated under 0.35 eV measure 0.49 to 0.60. The ordered alloys, InAs, GaSb, AlSb, AlP, BP, BAs, BeTe, CdSe, the polar faces of CdS, compound contacts on any of these but Si and Ge, hole barriers, interface energies and the effect of changing the face are unchecked.", "properties": {"electron barrier": {"bar": "missed, with an error in a change of 0.42 eV, against a bar of 0.40 and 1.50 for predicting no change, once two partly finished cases are counted", "least_change_taken_as_resolved": "0.45 eV"}}, "failed": {"a barrier's change between two contacts on one III–V crystal": "an error in a change of 0.22 eV, against a bar of 0.40 and 0.17 for predicting no change", "a barrier's change between two nitrides or other such compounds on Si or Ge": "an error in a change of 0.36 eV, against a bar of 0.40 and 0.26 for predicting no change"}}, "notes": ["arsenic's chemical potential is against its layers as r²SCAN relaxed them, which lie much further apart than in grey arsenic", "every interface is clean and at 0 K; the search lets the outer 3 to 4 Å of each crystal mix, which for a reactive metal can take up most or all of the contact, as that may be only 11 Å thick", "the search is short and can miss the lowest arrangement, and the barriers have no image lowering or band bending", "the k-mesh is shifted to leave out the zone's centre, so states at a band's very edge aren't sampled; a negative barrier means that the Fermi level lies in the band, and its size is rough", "VASP supplied the band edges' small steps from the k-mesh to the true extrema, and the spin–orbit shift", "the two mixed elements' chemical potentials differ as the energies of formation of InAs and AlAs do, or as nearly as the contact allows", "InAlAs₂ is an ordered crystal, which stands for the alloy with equal parts"], "caution": "Some of these results are doubtful; see the notes after them.", "electron_barrier_eV": 0.43, "hole_barrier_eV": 0.93, "hse06_band_gap_eV": 1.36, "interface_energy_J_per_m2": -2.24, "interface_energy_with_no_reservoir_J_per_m2": -2.01, "values_are": "means over the cells", "cells_without_a_result": 0, "barrier_standard_error_eV": 0.27, "barrier_standard_error_is": "from the difference between a cell's two interfaces", "chemical_potentials_against_the_elements_eV": {"In": -0.37, "Al": -0.85, "As": -0.37, "Sc": 0.0}, "cells": [{"contact_face": "(0001)", "contact_strains_percent": [4.7, -6.2], "area_angstrom2": 103.6, "formula": "Al23As55In24Sc74", "electron_barrier_eV": 0.44, "hole_barrier_eV": 0.92, "interface_energy_J_per_m2": -2.42, "rough_electron_barriers_at_the_semiconductors_upper_and_lower_faces_from_the_field_in_its_middle_eV": [0.53, 0.36], "depth_of_the_deepest_atom_whose_bonding_differs_from_the_bulks_angstrom": 4.6, "k_mesh": [4, 2, 1], "largest_force_eV_per_angstrom": 0.058, "relaxation_settled": true, "thickest_mixed_layer_angstrom": 7.3, "contact_atoms": 74, "contact_atoms_over_3.6_angstrom_from_the_semiconductors": 30, "structure_from_the_learned_potential": {"lattice_angstrom": [[8.311, 0.0, 0.0], [0.0, 12.467, 0.0], [-0.05, -3.736, 41.448]], "species": ["As", "Sc", "Sc", "Sc", "Sc", "Sc", "Sc", "Sc", "Sc", "Sc", "Sc", "As", "As", "Sc", "As", "As", "As", "Sc", "Sc", "Sc", "Sc", "Sc", "In", "Sc", "As", "Sc", "In", "In", "Sc", "As", "Sc", "In", "In", "Sc", "Sc", "As", "As", "As", "As", "As", "In", "Al", "Al", "Al", "Al", "Al", "Al", "As", "As", "As", "As", "As", "As", "In", "In", "In", "In", "In", "In", "As", "As", "As", "As", "As", "As", "Al", "Al", "Al", "Al", "Al", "Al", "As", "As", "As", "As", "As", "As", "In", "In", "In", "In", "In", "In", "As", "As", "As", "As", "As", "As", "Al", "Al", "Al", "Al", "Al", "Al", "As", "As", "As", "As", "As", "As", "In", "In", "In", "In", "In", "In", "As", "As", "As", "Al", "Al", "As", "Al", "As", "As", "Sc", "Al", "Al", "Sc", "Sc", "Sc", "Sc", "Sc", "Sc", "As", "As", "Sc", "As", "As", "As", "As", "Sc", "Sc", "Sc", "Sc", "Sc", "Sc", "Sc", "Sc", "Sc", "Sc", "Sc", "Sc", "Sc", "Sc", "Sc", "Sc", "Sc", "Sc", "Sc", "Sc", "Sc", "Sc", "Sc", "Sc", "Sc", "Sc", "Sc", "Sc", "Sc", "Sc", "Sc", "Sc", "Sc", "Sc", "Sc", "Sc", "Sc", "Sc", "Sc", "Sc", "Sc", "Sc", "Sc", "Sc"], "cartesian_positions_angstrom": [[3.789, 6.214, -16.686], [7.32, 10.383, -16.277], [4.964, -0.077, -16.138], [7.846, 1.22, -16.095], [0.385, 4.431, -16.035], [4.388, 9.064, -15.988], [5.252, 3.786, -16.041], [1.409, 8.156, -16.03], [6.588, 6.882, -15.968], [2.027, 11.3, -15.865], [2.617, 2.056, -15.218], [0.489, 6.338, -14.296], [8.332, 2.73, -13.904], [3.322, 6.323, -14.049], [0.443, 10.044, -13.996], [3.7, -0.297, -13.671], [5.411, 7.985, -13.616], [5.848, 1.499, -13.533], [6.12, 10.672, -13.382], [0.996, 0.306, -13.08], [6.597, 4.952, -13.41], [2.878, 9.563, -13.005], [4.052, 3.732, -12.81], [7.992, 7.921, -12.319], [2.251, 7.321, -11.677], [4.847, 6.718, -11.118], [6.976, 0.055, -11.239], [1.315, 11.224, -10.674], [4.096, -0.064, -10.841], [7.257, 5.463, -10.896], [1.2, 4.562, -12.217], [1.78, 2.029, -10.397], [6.213, 9.736, -10.322], [6.208, 2.904, -10.415], [2.155, 8.584, -9.325], [3.823, 6.343, -8.666], [8.039, 2.041, -8.643], [4.064, 10.419, -8.718], [4.14, 2.06, -8.853], [8.245, 10.429, -8.554], [0.451, 6.12, -8.672], [-0.052, 0.064, -7.244], [8.287, 3.974, -7.196], [8.435, 8.4, -7.219], [4.137, 0.069, -7.299], [4.047, 4.181, -7.357], [4.337, 8.313, -7.246], [6.184, -0.004, -5.909], [6.146, 4.161, -5.95], [6.368, 8.309, -5.909], [2.06, 0.007, -5.938], [2.063, 4.123, -5.886], [2.22, 8.34, -5.903], [6.233, 10.389, -4.298], [6.233, 2.078, -4.298], [6.233, 6.233, -4.298], [2.078, 10.389, -4.298], [2.078, 2.078, -4.298], [2.078, 6.233, -4.298], [0.0, 10.389, -2.695], [0.0, 2.078, -2.695], [0.0, 6.233, -2.695], [4.156, 10.389, -2.695], [4.156, 2.078, -2.695], [4.156, 6.233, -2.695], [0.0, 0.0, -1.348], [8.311, 4.156, -1.348], [8.311, 8.311, -1.348], [4.156, 0.0, -1.348], [4.156, 4.156, -1.348], [4.156, 8.311, -1.348], [6.233, 0.0, 0.0], [6.233, 4.156, 0.0], [6.233, 8.311, 0.0], [2.078, 0.0, 0.0], [2.078, 4.156, 0.0], [2.078, 8.311, 0.0], [6.233, 10.389, 1.603], [6.233, 2.078, 1.603], [6.233, 6.233, 1.603], [2.078, 10.389, 1.603], [2.078, 2.078, 1.603], [2.078, 6.233, 1.603], [0.0, 10.389, 3.206], [0.0, 2.078, 3.206], [0.0, 6.233, 3.206], [4.156, 10.389, 3.206], [4.156, 2.078, 3.206], [4.156, 6.233, 3.206], [0.0, 0.0, 4.554], [8.311, 4.156, 4.554], [8.311, 8.311, 4.554], [4.156, 0.0, 4.554], [4.156, 4.156, 4.554], [4.156, 8.311, 4.554], [6.253, -0.117, 5.965], [6.214, 4.151, 5.834], [6.23, 8.269, 5.884], [2.06, 0.028, 5.96], [2.072, 4.178, 5.954], [2.109, 8.296, 5.913], [6.601, 6.186, 7.431], [6.236, 2.049, 7.376], [2.267, 10.343, 7.533], [6.49, 10.242, 7.58], [1.808, 2.132, 7.618], [1.91, 6.25, 7.594], [4.315, 5.888, 9.062], [4.12, 1.573, 9.226], [0.204, 9.476, 9.344], [7.82, 2.742, 9.398], [8.24, 6.855, 9.515], [4.581, 9.911, 9.537], [5.124, 3.706, 10.013], [1.027, 4.492, 10.121], [-0.006, 0.422, 10.21], [2.246, 11.283, 10.354], [5.609, 7.612, 10.31], [6.853, 10.884, 10.711], [2.228, 2.288, 11.14], [2.992, 5.82, 11.442], [5.976, 1.476, 11.682], [7.291, 4.815, 11.89], [7.855, 8.437, 12.026], [4.529, 10.005, 12.261], [3.649, 0.125, 12.559], [4.359, 3.717, 12.565], [0.555, 12.341, 12.775], [1.696, 9.89, 12.758], [5.108, 7.352, 12.833], [0.144, 2.525, 13.105], [0.921, 6.298, 13.096], [2.162, 7.999, 14.652], [5.734, 12.154, 14.545], [3.297, 1.97, 14.545], [1.028, 4.317, 14.917], [4.218, 5.497, 14.692], [6.308, 3.172, 14.671], [7.252, 6.722, 14.829], [2.771, 11.222, 14.928], [8.148, 10.128, 14.98], [5.167, 8.936, 15.108], [0.167, 1.03, 15.435], [1.742, 9.621, 17.534], [7.021, 8.497, 17.566], [3.969, 7.331, 17.426], [2.409, 0.58, 17.536], [7.68, 11.752, 17.709], [4.705, 10.825, 17.517], [3.196, 3.893, 17.313], [0.152, 2.946, 17.666], [5.493, 1.609, 17.293], [0.988, 6.279, 17.452], [6.238, 5.082, 17.306], [-0.135, 9.995, 20.249], [5.109, 8.885, 20.099], [2.098, 7.755, 20.171], [0.609, 0.959, 20.194], [5.854, 12.27, 20.178], [2.846, 11.162, 20.248], [1.354, 4.37, 20.101], [6.593, 3.211, 20.119], [3.599, 2.07, 20.076], [7.385, 6.562, 20.078], [4.362, 5.485, 20.029], [1.742, 9.675, 23.091], [6.975, 8.434, 22.664], [3.93, 7.266, 22.775], [2.556, 0.547, 23.03], [7.698, 11.93, 22.756], [4.756, 10.685, 22.867], [3.195, 4.023, 22.619], [0.14, 2.834, 22.733], [5.468, 1.755, 22.704], [0.927, 6.215, 22.75], [6.226, 5.074, 22.712]]}, "structure_relaxed_in_r2scan": {"lattice_angstrom": [[8.311, 0.0, 0.0], [0.0, 12.467, 0.0], [-0.179, -3.726, 41.354]], "species": ["As", "Sc", "Sc", "Sc", "Sc", "Sc", "Sc", "Sc", "Sc", "Sc", "Sc", "As", "As", "Sc", "As", "As", "As", "Sc", "Sc", "Sc", "Sc", "Sc", "In", "Sc", "As", "Sc", "In", "In", "Sc", "As", "Sc", "In", "In", "Sc", "Sc", "As", "As", "As", "As", "As", "In", "Al", "Al", "Al", "Al", "Al", "Al", "As", "As", "As", "As", "As", "As", "In", "In", "In", "In", "In", "In", "As", "As", "As", "As", "As", "As", "Al", "Al", "Al", "Al", "Al", "Al", "As", "As", "As", "As", "As", "As", "In", "In", "In", "In", "In", "In", "As", "As", "As", "As", "As", "As", "Al", "Al", "Al", "Al", "Al", "Al", "As", "As", "As", "As", "As", "As", "In", "In", "In", "In", "In", "In", "As", "As", "As", "Al", "Al", "As", "Al", "As", "As", "Sc", "Al", "Al", "Sc", "Sc", "Sc", "Sc", "Sc", "Sc", "As", "As", "Sc", "As", "As", "As", "As", "Sc", "Sc", "Sc", "Sc", "Sc", "Sc", "Sc", "Sc", "Sc", "Sc", "Sc", "Sc", "Sc", "Sc", "Sc", "Sc", "Sc", "Sc", "Sc", "Sc", "Sc", "Sc", "Sc", "Sc", "Sc", "Sc", "Sc", "Sc", "Sc", "Sc", "Sc", "Sc", "Sc", "Sc", "Sc", "Sc", "Sc", "Sc", "Sc", "Sc", "Sc", "Sc", "Sc", "Sc"], "cartesian_positions_angstrom": [[3.774, 6.19, -16.664], [7.328, 10.414, -16.318], [4.936, -0.068, -16.108], [7.833, 1.214, -16.155], [0.236, 4.417, -16.099], [4.413, 9.005, -16.052], [5.222, 3.79, -15.966], [1.45, 8.139, -16.032], [6.601, 6.865, -15.961], [2.07, 11.263, -15.862], [2.62, 2.091, -15.205], [0.5, 6.314, -14.327], [8.337, 2.739, -13.909], [3.345, 6.302, -14.025], [0.448, 10.028, -14.019], [3.685, -0.226, -13.615], [5.43, 8.001, -13.616], [5.854, 1.526, -13.531], [6.131, 10.713, -13.407], [0.893, 0.243, -13.152], [6.629, 5.012, -13.357], [2.914, 9.572, -13.081], [4.081, 3.755, -12.747], [8.035, 7.949, -12.367], [2.274, 7.366, -11.671], [4.879, 6.794, -11.096], [6.944, 0.099, -11.219], [1.286, 11.3, -10.684], [4.06, -0.045, -10.832], [7.272, 5.516, -10.857], [1.225, 4.596, -12.218], [1.773, 2.117, -10.431], [6.164, 9.78, -10.332], [6.16, 2.955, -10.329], [2.148, 8.667, -9.36], [3.732, 6.322, -8.657], [8.036, 1.997, -8.651], [4.074, 10.444, -8.669], [4.101, 2.063, -8.798], [8.238, 10.397, -8.58], [0.633, 6.076, -8.725], [-0.076, 0.024, -7.25], [8.305, 3.975, -7.242], [8.424, 8.348, -7.242], [4.116, 0.066, -7.265], [4.049, 4.18, -7.323], [4.293, 8.298, -7.233], [6.176, -0.004, -5.889], [6.168, 4.167, -5.953], [6.35, 8.299, -5.92], [2.032, 0.009, -5.923], [2.055, 4.12, -5.866], [2.193, 8.339, -5.885], [6.233, 10.389, -4.298], [6.233, 2.078, -4.298], [6.233, 6.233, -4.298], [2.078, 10.389, -4.298], [2.078, 2.078, -4.298], [2.078, 6.233, -4.298], [0.0, 10.389, -2.695], [0.0, 2.078, -2.695], [0.0, 6.233, -2.695], [4.156, 10.389, -2.695], [4.156, 2.078, -2.695], [4.156, 6.233, -2.695], [0.0, 0.0, -1.348], [8.311, 4.156, -1.348], [8.311, 8.311, -1.348], [4.156, 0.0, -1.348], [4.156, 4.156, -1.348], [4.156, 8.311, -1.348], [6.233, 0.0, 0.0], [6.233, 4.156, 0.0], [6.233, 8.311, 0.0], [2.078, 0.0, 0.0], [2.078, 4.156, 0.0], [2.078, 8.311, 0.0], [6.233, 10.389, 1.603], [6.233, 2.078, 1.603], [6.233, 6.233, 1.603], [2.078, 10.389, 1.603], [2.078, 2.078, 1.603], [2.078, 6.233, 1.603], [0.0, 10.389, 3.206], [0.0, 2.078, 3.206], [0.0, 6.233, 3.206], [4.156, 10.389, 3.206], [4.156, 2.078, 3.206], [4.156, 6.233, 3.206], [0.0, 0.0, 4.554], [8.311, 4.156, 4.554], [8.311, 8.311, 4.554], [4.156, 0.0, 4.554], [4.156, 4.156, 4.554], [4.156, 8.311, 4.554], [6.248, -0.089, 5.941], [6.222, 4.166, 5.832], [6.225, 8.267, 5.893], [2.07, 0.029, 5.976], [2.076, 4.171, 5.967], [2.102, 8.263, 5.894], [6.646, 6.173, 7.476], [6.331, 2.068, 7.392], [2.207, 10.304, 7.509], [6.36, 10.276, 7.578], [1.868, 2.118, 7.695], [1.978, 6.249, 7.674], [4.39, 5.989, 9.09], [4.256, 1.639, 9.198], [0.031, 9.424, 9.277], [7.82, 2.764, 9.459], [8.282, 6.823, 9.538], [4.464, 10.026, 9.531], [5.135, 3.784, 9.997], [1.117, 4.465, 10.028], [-0.016, 0.425, 10.199], [1.977, 11.052, 10.378], [5.588, 7.774, 10.34], [6.827, 10.914, 10.808], [2.273, 2.244, 11.031], [2.957, 5.835, 11.434], [5.926, 1.471, 11.629], [7.405, 4.84, 11.805], [7.866, 8.429, 12.0], [4.471, 10.038, 12.215], [3.569, 0.148, 12.514], [4.413, 3.754, 12.512], [0.553, 12.432, 12.787], [1.626, 9.915, 12.8], [5.048, 7.395, 12.832], [0.258, 2.602, 13.104], [0.884, 6.318, 13.119], [2.091, 8.037, 14.701], [5.671, 12.157, 14.483], [3.221, 2.026, 14.438], [0.943, 4.397, 15.006], [4.214, 5.503, 14.664], [6.327, 3.154, 14.587], [7.198, 6.782, 14.816], [2.707, 11.284, 14.939], [8.083, 10.178, 14.99], [5.099, 8.967, 15.094], [0.114, 1.016, 15.444], [1.815, 9.636, 17.524], [7.076, 8.466, 17.59], [4.033, 7.298, 17.398], [2.45, 0.594, 17.512], [7.754, 11.738, 17.768], [4.796, 10.837, 17.481], [3.239, 3.876, 17.298], [0.181, 2.924, 17.713], [5.537, 1.591, 17.223], [1.048, 6.301, 17.485], [6.307, 5.04, 17.211], [-0.101, 9.958, 20.189], [5.09, 8.919, 20.015], [2.079, 7.75, 20.138], [0.636, 0.962, 20.139], [5.85, 12.253, 20.122], [2.838, 11.179, 20.222], [1.357, 4.396, 20.06], [6.552, 3.166, 20.09], [3.591, 2.062, 20.01], [7.352, 6.506, 20.033], [4.362, 5.496, 19.914], [1.766, 9.664, 23.076], [6.985, 8.427, 22.513], [3.971, 7.259, 22.653], [2.517, 0.482, 23.021], [7.738, 11.906, 22.573], [4.803, 10.698, 22.852], [3.256, 4.023, 22.493], [0.178, 2.816, 22.611], [5.456, 1.687, 22.69], [0.952, 6.238, 22.685], [6.266, 5.039, 22.628]]}}, {"contact_face": "(0001)", "contact_strains_percent": [1.9, -1.9], "area_angstrom2": 86.3, "formula": "Al19As44In20Sc53", "electron_barrier_eV": 0.47, "hole_barrier_eV": 0.89, "interface_energy_J_per_m2": -2.13, "rough_electron_barriers_at_the_semiconductors_upper_and_lower_faces_from_the_field_in_its_middle_eV": [0.94, -0.01], "depth_of_the_deepest_atom_whose_bonding_differs_from_the_bulks_angstrom": 4.5, "k_mesh": [6, 2, 1], "largest_force_eV_per_angstrom": 0.087, "relaxation_settled": true, "thickest_mixed_layer_angstrom": 4.5, "contact_atoms": 53, "contact_atoms_over_3.6_angstrom_from_the_semiconductors": 18, "structure_from_the_learned_potential": {"lattice_angstrom": [[4.156, 4.156, 0.0], [-12.467, 8.311, 0.0], [6.122, -3.617, 37.754]], "species": ["Sc", "Sc", "Sc", "Sc", "Sc", "Sc", "Sc", "Sc", "Sc", "As", "As", "As", "As", "As", "In", "Sc", "Sc", "Sc", "Sc", "Sc", "Sc", "Sc", "As", "As", "As", "As", "In", "As", "Sc", "In", "In", "In", "Al", "Al", "Al", "Al", "Al", "As", "As", "As", "As", "As", "In", "In", "In", "In", "In", "As", "As", "As", "As", "As", "Al", "Al", "Al", "Al", "Al", "As", "As", "As", "As", "As", "In", "In", "In", "In", "In", "As", "As", "As", "As", "As", "Al", "Al", "Al", "Al", "Al", "As", "As", "As", "As", "As", "In", "In", "In", "In", "In", "As", "Al", "As", "As", "Al", "Sc", "Sc", "As", "As", "Al", "Sc", "Sc", "Sc", "Sc", "Sc", "Sc", "Sc", "Al", "As", "As", "As", "As", "Sc", "Sc", "Sc", "Sc", "Sc", "Sc", "Sc", "Sc", "Sc", "Sc", "Sc", "Sc", "Sc", "Sc", "Sc", "Sc", "Sc", "Sc", "Sc", "Sc", "Sc", "Sc", "Sc", "Sc", "Sc", "Sc", "Sc"], "cartesian_positions_angstrom": [[-7.327, 11.197, -14.831], [-8.271, 8.067, -14.86], [-1.284, 1.088, -14.992], [-3.593, 3.55, -14.869], [-5.904, 5.962, -14.796], [-4.797, 8.948, -14.784], [-2.601, 6.686, -14.819], [-10.501, 10.192, -14.881], [-0.294, 4.243, -14.118], [-6.495, 8.234, -12.858], [-10.179, 8.162, -12.814], [-6.841, 4.452, -12.847], [2.232, 3.526, -12.843], [-2.578, 5.031, -12.703], [-2.418, 2.193, -12.581], [-8.381, 10.046, -11.797], [-4.467, 6.796, -11.723], [-0.979, 6.915, -11.552], [-8.404, 6.423, -11.735], [-12.056, 9.814, -11.87], [1.66, 4.412, -10.352], [-2.245, 3.99, -10.216], [-4.938, 8.755, -9.828], [-8.324, 8.307, -9.578], [-4.844, 4.779, -9.723], [-8.038, 12.035, -9.772], [-2.832, 6.823, -9.14], [-0.071, 5.825, -8.853], [-6.01, 10.674, -8.41], [2.132, 1.741, -9.308], [-6.664, 6.393, -8.385], [-0.697, 2.004, -8.748], [-8.403, 9.076, -7.193], [-4.278, 3.836, -7.446], [-4.109, 8.275, -7.336], [-0.232, -0.721, -7.281], [-0.097, 4.037, -7.149], [-10.468, 8.24, -6.027], [-6.224, 4.179, -5.901], [-6.231, 8.369, -6.013], [2.009, 4.14, -5.9], [-2.243, 4.155, -5.952], [-6.233, 10.389, -4.298], [-2.078, 6.233, -4.298], [-6.233, 6.233, -4.298], [-10.389, 10.389, -4.298], [-2.078, 2.078, -4.298], [-8.311, 6.233, -2.695], [0.0, 6.233, -2.695], [-4.156, 6.233, -2.695], [-8.311, 10.389, -2.695], [0.0, 2.078, -2.695], [-8.311, 8.311, -1.348], [-4.156, 4.156, -1.348], [-4.156, 8.311, -1.348], [0.0, 0.0, -1.348], [0.0, 4.156, -1.348], [-10.389, 8.311, 0.0], [-6.233, 4.156, 0.0], [-6.233, 8.311, 0.0], [2.078, 4.156, 0.0], [-2.078, 4.156, 0.0], [-6.233, 10.389, 1.603], [-2.078, 6.233, 1.603], [-6.233, 6.233, 1.603], [-10.389, 10.389, 1.603], [-2.078, 2.078, 1.603], [-8.311, 6.233, 3.206], [0.0, 6.233, 3.206], [-4.156, 6.233, 3.206], [-8.311, 10.389, 3.206], [0.0, 2.078, 3.206], [-8.311, 8.311, 4.554], [-4.156, 4.156, 4.554], [-4.156, 8.311, 4.554], [0.0, 0.0, 4.554], [0.0, 4.156, 4.554], [-10.394, 8.271, 5.866], [-6.266, 4.145, 5.936], [-6.242, 8.358, 5.944], [2.138, 4.135, 6.007], [-2.079, 4.198, 5.855], [-2.779, 6.244, 7.44], [-5.413, 10.439, 7.433], [-10.139, 10.302, 7.541], [-2.015, 2.166, 7.515], [-5.904, 6.27, 7.538], [0.14, 3.075, 9.124], [-1.24, 5.145, 9.466], [-3.704, 2.776, 9.461], [-7.156, 11.237, 9.828], [-9.531, 9.123, 9.877], [-4.134, 5.405, 9.99], [-8.555, 6.236, 10.204], [-2.58, 8.276, 10.378], [-6.015, 7.455, 10.367], [0.045, 0.97, 10.429], [-1.804, 2.917, 11.416], [1.974, 3.369, 11.404], [-7.272, 9.242, 11.736], [-1.042, 6.732, 11.942], [-10.501, 8.319, 12.38], [-4.236, 7.724, 12.366], [-6.315, 5.704, 12.544], [-3.432, 4.976, 12.838], [-9.051, 6.166, 12.98], [0.286, 2.018, 12.993], [1.015, 5.403, 13.016], [-8.709, 10.775, 13.279], [-0.434, 4.004, 14.726], [3.048, 4.768, 14.78], [-7.959, 7.78, 14.983], [-3.52, 3.05, 14.993], [-2.548, 6.507, 15.082], [-6.871, 10.899, 15.157], [-10.439, 10.004, 15.154], [-4.734, 8.686, 15.271], [-5.536, 5.45, 15.36], [-6.664, 9.08, 17.744], [-7.59, 5.886, 17.775], [-8.951, 11.405, 17.693], [-9.873, 8.17, 17.714], [1.164, 5.301, 17.572], [0.183, 2.148, 17.606], [-1.114, 7.642, 17.724], [-2.088, 4.436, 17.589], [-4.324, 6.788, 17.824], [-8.002, 7.802, 20.4], [-4.854, 8.626, 20.355], [-10.384, 10.07, 20.312], [-7.068, 10.947, 20.381], [-0.191, 4.032, 20.249], [3.069, 4.96, 20.273], [-2.501, 6.299, 20.312], [-3.412, 3.046, 20.311], [-5.735, 5.33, 20.304]]}, "structure_relaxed_in_r2scan": {"lattice_angstrom": [[4.156, 4.156, 0.0], [-12.467, 8.311, 0.0], [6.074, -3.62, 37.709]], "species": ["Sc", "Sc", "Sc", "Sc", "Sc", "Sc", "Sc", "Sc", "Sc", "As", "As", "As", "As", "As", "In", "Sc", "Sc", "Sc", "Sc", "Sc", "Sc", "Sc", "As", "As", "As", "As", "In", "As", "Sc", "In", "In", "In", "Al", "Al", "Al", "Al", "Al", "As", "As", "As", "As", "As", "In", "In", "In", "In", "In", "As", "As", "As", "As", "As", "Al", "Al", "Al", "Al", "Al", "As", "As", "As", "As", "As", "In", "In", "In", "In", "In", "As", "As", "As", "As", "As", "Al", "Al", "Al", "Al", "Al", "As", "As", "As", "As", "As", "In", "In", "In", "In", "In", "As", "Al", "As", "As", "Al", "Sc", "Sc", "As", "As", "Al", "Sc", "Sc", "Sc", "Sc", "Sc", "Sc", "Sc", "Al", "As", "As", "As", "As", "Sc", "Sc", "Sc", "Sc", "Sc", "Sc", "Sc", "Sc", "Sc", "Sc", "Sc", "Sc", "Sc", "Sc", "Sc", "Sc", "Sc", "Sc", "Sc", "Sc", "Sc", "Sc", "Sc", "Sc", "Sc", "Sc", "Sc"], "cartesian_positions_angstrom": [[-7.315, 11.168, -14.884], [-8.291, 8.039, -14.878], [-1.304, 1.066, -15.028], [-3.635, 3.575, -14.91], [-5.963, 5.961, -14.798], [-4.831, 8.92, -14.807], [-2.594, 6.688, -14.849], [-10.516, 10.168, -14.891], [-0.288, 4.254, -14.171], [-6.507, 8.157, -12.875], [-10.194, 8.146, -12.832], [-6.854, 4.404, -12.853], [2.192, 3.516, -12.88], [-2.586, 5.017, -12.747], [-2.413, 2.229, -12.63], [-8.413, 9.994, -11.815], [-4.46, 6.791, -11.739], [-0.974, 6.87, -11.581], [-8.356, 6.42, -11.769], [-12.055, 9.848, -11.881], [1.648, 4.457, -10.409], [-2.24, 4.016, -10.251], [-4.944, 8.774, -9.828], [-8.356, 8.253, -9.531], [-4.826, 4.746, -9.717], [-8.1, 12.061, -9.736], [-2.807, 6.847, -9.191], [-0.032, 5.782, -8.813], [-6.077, 10.631, -8.395], [2.195, 1.772, -9.387], [-6.607, 6.376, -8.384], [-0.56, 2.095, -8.863], [-8.421, 9.046, -7.161], [-4.267, 3.803, -7.446], [-4.109, 8.245, -7.342], [-0.275, -0.775, -7.273], [-0.116, 3.978, -7.11], [-10.497, 8.257, -6.016], [-6.212, 4.166, -5.91], [-6.223, 8.358, -5.999], [2.005, 4.143, -5.889], [-2.26, 4.156, -5.932], [-6.233, 10.389, -4.298], [-2.078, 6.233, -4.298], [-6.233, 6.233, -4.298], [-10.389, 10.389, -4.298], [-2.078, 2.078, -4.298], [-8.311, 6.233, -2.695], [0.0, 6.233, -2.695], [-4.156, 6.233, -2.695], [-8.311, 10.389, -2.695], [0.0, 2.078, -2.695], [-8.311, 8.311, -1.348], [-4.156, 4.156, -1.348], [-4.156, 8.311, -1.348], [0.0, 0.0, -1.348], [0.0, 4.156, -1.348], [-10.389, 8.311, 0.0], [-6.233, 4.156, 0.0], [-6.233, 8.311, 0.0], [2.078, 4.156, 0.0], [-2.078, 4.156, 0.0], [-6.233, 10.389, 1.603], [-2.078, 6.233, 1.603], [-6.233, 6.233, 1.603], [-10.389, 10.389, 1.603], [-2.078, 2.078, 1.603], [-8.311, 6.233, 3.206], [0.0, 6.233, 3.206], [-4.156, 6.233, 3.206], [-8.311, 10.389, 3.206], [0.0, 2.078, 3.206], [-8.311, 8.311, 4.554], [-4.156, 4.156, 4.554], [-4.156, 8.311, 4.554], [0.0, 0.0, 4.554], [0.0, 4.156, 4.554], [-10.395, 8.284, 5.842], [-6.257, 4.173, 5.933], [-6.237, 8.384, 5.939], [2.135, 4.153, 6.01], [-2.08, 4.179, 5.835], [-2.614, 6.232, 7.452], [-5.482, 10.478, 7.484], [-10.102, 10.299, 7.545], [-1.98, 2.179, 7.552], [-5.673, 6.307, 7.474], [0.194, 3.128, 9.117], [-1.21, 5.153, 9.522], [-3.688, 2.835, 9.478], [-7.264, 11.19, 9.862], [-9.469, 9.14, 9.876], [-4.066, 5.451, 10.01], [-8.594, 6.243, 10.244], [-2.563, 8.31, 10.36], [-6.032, 7.426, 10.332], [0.101, 1.0, 10.379], [-1.773, 2.943, 11.425], [1.995, 3.352, 11.445], [-7.245, 9.199, 11.797], [-1.045, 6.738, 11.983], [-10.606, 8.289, 12.371], [-4.225, 7.755, 12.308], [-6.294, 5.721, 12.544], [-3.45, 5.002, 12.846], [-9.035, 6.199, 13.002], [0.327, 2.054, 13.073], [1.062, 5.416, 12.999], [-8.686, 10.748, 13.322], [-0.41, 4.064, 14.719], [3.089, 4.774, 14.788], [-7.943, 7.815, 14.995], [-3.501, 3.058, 14.989], [-2.543, 6.506, 15.089], [-6.826, 10.913, 15.202], [-10.432, 10.009, 15.207], [-4.746, 8.63, 15.25], [-5.569, 5.407, 15.392], [-6.698, 9.038, 17.709], [-7.638, 5.857, 17.777], [-8.947, 11.391, 17.727], [-9.902, 8.162, 17.785], [1.132, 5.24, 17.553], [0.13, 2.127, 17.624], [-1.154, 7.584, 17.735], [-2.13, 4.398, 17.584], [-4.356, 6.771, 17.806], [-7.987, 7.818, 20.361], [-4.843, 8.612, 20.276], [-10.392, 10.1, 20.227], [-7.053, 10.923, 20.342], [-0.188, 4.08, 20.178], [3.11, 4.978, 20.226], [-2.523, 6.294, 20.242], [-3.392, 3.049, 20.212], [-5.741, 5.324, 20.209]]}}, {"contact_face": "(0001)", "contact_strains_percent": [5.9, 1.9], "area_angstrom2": 51.8, "formula": "Al12As29In12Sc34", "electron_barrier_eV": 0.37, "hole_barrier_eV": 0.99, "interface_energy_J_per_m2": -2.18, "rough_electron_barriers_at_the_semiconductors_upper_and_lower_faces_from_the_field_in_its_middle_eV": [-0.28, 1.02], "k_mesh": [6, 4, 1], "largest_force_eV_per_angstrom": 0.088, "relaxation_settled": true, "thickest_mixed_layer_angstrom": 4.5, "contact_atoms": 34, "contact_atoms_over_3.6_angstrom_from_the_semiconductors": 11, "structure_from_the_learned_potential": {"lattice_angstrom": [[4.156, 4.156, 0.0], [-8.311, 4.156, 0.0], [-4.465, 0.612, 41.448]], "species": ["As", "Sc", "Sc", "Sc", "Sc", "Sc", "As", "As", "As", "Sc", "Sc", "As", "Sc", "As", "As", "As", "In", "In", "In", "Al", "Al", "Al", "As", "As", "As", "In", "In", "In", "As", "As", "As", "Al", "Al", "Al", "As", "As", "As", "In", "In", "In", "As", "As", "As", "Al", "Al", "Al", "As", "As", "As", "In", "In", "In", "As", "As", "As", "Al", "Al", "Al", "Sc", "Sc", "Sc", "Sc", "Sc", "Sc", "As", "As", "As", "Sc", "Sc", "Sc", "Sc", "Sc", "Sc", "Sc", "Sc", "Sc", "Sc", "Sc", "Sc", "Sc", "Sc", "Sc", "Sc", "Sc", "Sc", "Sc", "Sc"], "cartesian_positions_angstrom": [[2.511, 4.148, -15.657], [-2.242, 3.657, -15.069], [-5.496, 3.197, -14.9], [-4.329, 6.135, -14.88], [0.578, 1.564, -14.925], [0.572, 4.939, -13.88], [-2.204, 5.787, -12.954], [-1.005, 2.477, -12.996], [-5.848, 5.213, -12.862], [-4.219, 7.881, -12.204], [-3.63, 3.575, -12.135], [1.533, 5.13, -11.344], [0.927, 2.476, -11.207], [-0.077, 4.122, -9.443], [0.61, 0.192, -9.638], [-3.853, 4.065, -9.536], [-1.796, 1.989, -8.874], [2.824, 1.93, -8.808], [-1.882, 6.162, -10.087], [-4.082, 3.376, -7.134], [-0.03, -0.339, -7.262], [0.057, 4.92, -7.096], [-6.225, 4.143, -5.999], [2.1, 4.163, -5.9], [-2.048, 4.163, -5.934], [-2.078, 6.233, -4.298], [-6.233, 6.233, -4.298], [-2.078, 2.078, -4.298], [-4.156, 2.078, -2.695], [-4.156, 6.233, -2.695], [0.0, 2.078, -2.695], [-4.156, 4.156, -1.348], [0.0, 0.0, -1.348], [0.0, 4.156, -1.348], [-6.233, 4.156, 0.0], [2.078, 4.156, 0.0], [-2.078, 4.156, 0.0], [-2.078, 6.233, 1.603], [-6.233, 6.233, 1.603], [-2.078, 2.078, 1.603], [-4.156, 2.078, 3.206], [-4.156, 6.233, 3.206], [0.0, 2.078, 3.206], [-4.156, 4.156, 4.554], [0.0, 0.0, 4.554], [0.0, 4.156, 4.554], [-6.234, 4.151, 5.933], [2.077, 4.151, 5.934], [-2.079, 4.149, 5.934], [-2.088, 2.073, 7.51], [-2.084, 6.23, 7.509], [2.074, 2.074, 7.511], [-4.158, 6.202, 9.211], [-0.008, 2.055, 9.207], [-0.009, 6.214, 9.214], [4.136, 4.127, 10.682], [-0.024, 4.132, 10.689], [-4.167, 4.134, 10.704], [-6.256, 6.206, 11.29], [-2.099, 2.045, 11.293], [-2.091, 6.221, 11.314], [-4.18, 4.115, 13.458], [-8.323, 4.168, 13.447], [0.012, 4.147, 13.451], [-2.131, 1.985, 14.01], [1.999, 2.029, 14.0], [-2.021, 6.294, 14.053], [-6.404, 4.281, 16.113], [0.098, 6.096, 16.123], [-0.594, 2.544, 16.193], [2.507, 3.604, 16.167], [-3.146, 5.225, 16.302], [-2.577, 3.241, 18.752], [0.729, 4.108, 18.713], [-5.129, 5.779, 18.752], [-1.751, 6.614, 18.786], [-0.074, 0.739, 18.733], [0.148, 5.98, 21.274], [-0.655, 2.695, 21.281], [-6.466, 4.392, 21.354], [-3.196, 5.195, 21.286], [2.655, 3.521, 21.376], [-2.599, 3.167, 23.752], [0.621, 4.166, 23.963], [-4.973, 5.748, 24.125], [-1.743, 6.605, 23.802], [-0.106, 0.841, 23.862]]}, "structure_relaxed_in_r2scan": {"lattice_angstrom": [[4.156, 4.156, 0.0], [-8.311, 4.156, 0.0], [-4.472, 0.578, 41.397]], "species": ["As", "Sc", "Sc", "Sc", "Sc", "Sc", "As", "As", "As", "Sc", "Sc", "As", "Sc", "As", "As", "As", "In", "In", "In", "Al", "Al", "Al", "As", "As", "As", "In", "In", "In", "As", "As", "As", "Al", "Al", "Al", "As", "As", "As", "In", "In", "In", "As", "As", "As", "Al", "Al", "Al", "As", "As", "As", "In", "In", "In", "As", "As", "As", "Al", "Al", "Al", "Sc", "Sc", "Sc", "Sc", "Sc", "Sc", "As", "As", "As", "Sc", "Sc", "Sc", "Sc", "Sc", "Sc", "Sc", "Sc", "Sc", "Sc", "Sc", "Sc", "Sc", "Sc", "Sc", "Sc", "Sc", "Sc", "Sc", "Sc"], "cartesian_positions_angstrom": [[2.549, 4.175, -15.688], [-2.24, 3.748, -15.044], [-5.467, 3.25, -14.9], [-4.32, 6.167, -14.821], [0.569, 1.627, -14.877], [0.638, 5.016, -13.89], [-2.192, 5.847, -12.941], [-1.067, 2.499, -12.974], [-5.874, 5.262, -12.848], [-4.323, 7.868, -12.078], [-3.602, 3.62, -12.092], [1.481, 5.129, -11.295], [0.859, 2.485, -11.169], [-0.22, 4.17, -9.403], [0.752, 0.186, -9.592], [-3.907, 3.972, -9.497], [-1.801, 1.952, -8.827], [2.969, 2.097, -9.134], [-1.869, 6.233, -10.151], [-4.097, 3.389, -7.082], [0.004, -0.428, -7.278], [0.077, 4.918, -7.046], [-6.228, 4.134, -5.953], [2.135, 4.145, -5.892], [-2.039, 4.165, -5.907], [-2.078, 6.233, -4.298], [-6.233, 6.233, -4.298], [-2.078, 2.078, -4.298], [-4.156, 2.078, -2.695], [-4.156, 6.233, -2.695], [0.0, 2.078, -2.695], [-4.156, 4.156, -1.348], [0.0, 0.0, -1.348], [0.0, 4.156, -1.348], [-6.233, 4.156, 0.0], [2.078, 4.156, 0.0], [-2.078, 4.156, 0.0], [-2.078, 6.233, 1.603], [-6.233, 6.233, 1.603], [-2.078, 2.078, 1.603], [-4.156, 2.078, 3.206], [-4.156, 6.233, 3.206], [0.0, 2.078, 3.206], [-4.156, 4.156, 4.554], [0.0, 0.0, 4.554], [0.0, 4.156, 4.554], [-6.234, 4.148, 5.914], [2.078, 4.154, 5.914], [-2.078, 4.149, 5.915], [-2.084, 2.073, 7.501], [-2.08, 6.226, 7.497], [2.076, 2.073, 7.491], [-4.16, 6.207, 9.191], [0.003, 2.063, 9.187], [-0.007, 6.218, 9.195], [4.159, 4.129, 10.674], [0.0, 4.14, 10.686], [-4.178, 4.138, 10.695], [-6.249, 6.228, 11.379], [-2.082, 2.048, 11.377], [-2.079, 6.202, 11.406], [-4.124, 4.113, 13.472], [-8.311, 4.146, 13.455], [-0.007, 4.18, 13.458], [-2.106, 1.948, 14.062], [1.985, 2.045, 14.06], [-1.99, 6.298, 14.116], [-6.366, 4.29, 16.129], [0.102, 6.13, 16.152], [-0.539, 2.536, 16.215], [2.539, 3.625, 16.208], [-3.18, 5.275, 16.355], [-2.578, 3.25, 18.784], [0.717, 4.122, 18.746], [-5.165, 5.796, 18.804], [-1.756, 6.622, 18.837], [-0.084, 0.721, 18.795], [0.146, 5.974, 21.259], [-0.664, 2.71, 21.25], [-6.459, 4.412, 21.381], [-3.199, 5.185, 21.268], [2.65, 3.533, 21.411], [-2.629, 3.154, 23.702], [0.603, 4.16, 23.926], [-4.98, 5.749, 24.114], [-1.774, 6.634, 23.772], [-0.117, 0.88, 23.823]]}}], "notes_on_the_results": {"notes": ["in cells 1, 2 and 3 the two interfaces together are rich in the semiconductor's anions, as the search could choose among a face's endings and add atoms; a real contact with fewer to draw on could have another barrier", "at electron barriers under 0.08 eV the Fermi level is inside r²SCAN's own conduction band, whose electrons may hold the barrier up", "in all of its cells the two crystals have mixed, so the interface isn't abrupt: the barrier there is that of the mixed layer found, and not of the contact's own crystal and face, and the interface energy includes the heat of that reaction, as far as this thin cell and short search let it go", "the search could add or remove atoms at the chemical potentials given, as if from a reservoir, and the interface energy includes what that gained; had the two crystals been their only source, with pure elements left over or the alloy's proportions shifted, the same cells would give −2.01 J/m², or less if those elements reacted in turn", "along (001) this ordered alloy is a stack of pure planes, and the search tried only three of each face's four endings, so which parent compound's layer meets the contact, and a surplus of up to a plane, may come from that limit or from only a slight preference"]}, "run_times": ["structure search with the learned potential PET-MAD, 4 runs (87 to 176 atoms): 345 to 870 s each on 16 vCPUs (AMD EPYC).", "r²SCAN relaxation in our DFT code (176 atoms): 391 s on 60 vCPUs (Intel Xeon).", "r²SCAN single point in our DFT code (176 atoms): 587 s on 60 vCPUs (AMD EPYC).", "r²SCAN relaxation in our DFT code, 2 runs (87 to 136 atoms): 100 to 240 s each on 16 vCPUs (AMD EPYC).", "r²SCAN single point in our DFT code, 2 runs (87 to 136 atoms): 135 to 191 s each on 16 vCPUs (AMD EPYC)."]}